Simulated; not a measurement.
{"formula": "Tl2MoBr6", "space_group": "I4/m", "property": "effective masses", "method": {"name": "r²SCAN+U+rVV10 without spin–orbit coupling or phonons, as the bare bands' conductivity masses, averaged over each edge's carriers at 300 K", "program": "The DFT code and BoltzTraP2 26.3.1", "known_error": "We have no test on magnets, whose masses depend strongly on the functional and the U."}, "notes": ["A carrier's mass is the harmonic mean over directions.", "The distance to the next band is the least at one k-point, among the states within 0.1 eV of the edge.", "Spin–orbit coupling on its heavy atoms can change the masses markedly.", "Spin–orbit coupling splits a degenerate valence top, and can make the holes' density-of-states mass lighter.", "The moments are held in their order, which a real crystal may have lost at 300 K. Another order, even of nearly the same energy, can halve or double a heavy mass.", "Values are capped at 50 mₑ. A heavier mass is only rough, and the interpolation's noise can make it far too light.", "These masses can depend strongly on the U, and with the same U two codes differed by a quarter in one of our tests. Real carriers in such a crystal may hop as small polarons, which are left out.", "The remaining notes are on the crystal's structure and ground state.", "r²SCAN+U+rVV10 can choose the wrong magnetic order, or give one to a crystal that really has none.", "With a U, an order of the d orbitals can distort a crystal far more than it really does."], "caution": "Some of these results are doubtful; see the notes after them.", "values": {"electron_mass_mₑ": 0.99, "electron_masses_by_direction_mₑ": {"in the ab plane": 0.66, "along c": "over 50"}, "electron_density_of_states_mass_mₑ": 1.7, "effective_density_of_conduction_states_at_300_K_per_cm3": 5.3e+19, "distance_to_the_next_conduction_band_of_its_spin_eV": 1.48, "hole_mass_mₑ": 1.6, "hole_masses_by_direction_mₑ": {"in the ab plane": 1.3, "along c": 2.3}, "hole_density_of_states_mass_mₑ": 2.4, "effective_density_of_valence_states_at_300_K_per_cm3": 9.6e+19, "distance_to_the_next_valence_band_of_its_spin_eV": 0.0}, "structure": {"cell": {"a": 6.995, "c": 11.126}, "sites": [["Tl", "4d", 0, 0.5, 0.25], ["Mo", "2a", 0, 0, 0], ["Br", "4e", 0, 0, 0.2339], ["Br", "8h", 0.1993, 0.3019, 0]], "relaxed_in": "r²SCAN+U+rVV10 (U = 2.7 eV on Mo)", "starting_structure": "a calculated one, made by putting other elements into a structure from the Materials Project or the Crystallography Open Database and relaxing it with the learned potential PET-OMat"}, "ground_state": {"method": "r²SCAN+U+rVV10", "program": "dft", "energy_above_hull_meV_per_atom": 19, "magnetic_order": "antiferromagnetic"}, "notes_on_the_results": {"notes": ["Electrons: 0.66 mₑ in the ab plane and 660 along c, with a harmonic mean of 0.99. Their density-of-states mass, with all bands and valleys, is 1.65 mₑ. At the edge's own wavevector, the next band of its spin lies 1.53 eV higher. Among the states within 0.1 eV of the edge, that vertical distance falls to about 1.48 eV.", "Two bands of one spin meet at the valence top, to within 5 meV.", "The gap of these bands, 0.51 eV, is well under HSE06's, 0.90, so their edges may be other states than the real ones, or have other shapes.", "The magnetic cell is twice as large as the crystal's primitive cell. That folds the bands, so the next band can be the same one, brought from another wavevector.", "The remaining notes are on the crystal's structure and ground state.", "The crystal's relaxation began in space group Fm-3m with 9 atoms in the primitive cell, and didn't keep that symmetry.", "The gap in r²SCAN+U+rVV10 may be too narrow, but a U on Mo or W can also open a gap in a crystal that is really a metal."]}, "run_times": {"this_property": ["r²SCAN+U+rVV10 single point with band energies, 6 runs (18 atoms, 72 k-points, spin-polarised): from 22 s (bands at 50 k-points) to 2.0 min (bands at 320 k-points) on 16 vCPUs (Intel Xeon), summing to 7.8 min.", "BoltzTraP2, band interpolation and Boltzmann transport (18 atoms, 10 bands, 590 irreducible k-points): 19 s on 4 vCPUs (AMD EPYC).", "Together these used 2.1 vCPU-hours."]}}